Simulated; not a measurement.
{"formula": "ZrAg2", "space_group": "Cmcm", "property": "magnetic ground state among collinear orders", "method": {"name": "r²SCAN", "program": "dft", "known_error": "On metals with no moment on V to Ni or in an f shell in our tests, it told rightly whether a magnet has a net moment or is an antiferromagnet in 4 of 7, gave moments to 7 of 18 that have no magnetic order, and made weak magnets' moments several times too large. Its competing phases and elements may have used any of our builds. Put on one zero, their energies agreed within 0.13 meV per atom in nine of ten, but about one magnetic run in fifty ended in another state."}, "notes": ["The moments are spins alone, and a site's is that within a sphere whose radius is about 0.4 of its atom's shortest bond.", "r²SCAN can give a metal moments that are too large, or that the real one lacks, and can choose the wrong order."], "caution": "Some of these results are doubtful; see the notes after them.", "structure": {"cell": {"a": 8.955, "b": 5.091, "c": 4.952}, "sites": [["Zr", "4c", 0, 0.2035, 0.25], ["Ag", "8g", 0.1716, 0.6925, 0.25]], "relaxed_in": "r²SCAN", "starting_structure": "a calculated one from the Alexandria database"}, "values": {"magnetic_order": "antiferromagnetic", "kind_of_order_is_decided_in_this_method": true, "net_moment_μB_per_formula_unit": 0.0, "site_moments_μB": {"Zr": [0.44, -0.44]}, "list_of_orders": [{"order": "the ground state's order (spins opposed in none of the Zr–Zr pairs at 3.24 Å, none at 3.89 Å, none at 5.10 Å and all at 5.13 Å)", "energy_meV_per_magnetic_atom": -3.4}, {"order": "spins opposed in none of the Zr–Zr pairs at 3.24 Å, all at 3.89 Å, all at 5.10 Å and half at 5.13 Å", "energy_meV_per_magnetic_atom": -0.5}, {"order": "parallel spins (0.3 μB on Zr)", "energy_meV_per_magnetic_atom": 0}, {"order": "spins opposed in none of the Zr–Zr pairs at 3.24 Å, none at 3.89 Å, none at 5.10 Å and half at 5.13 Å", "energy_meV_per_magnetic_atom": 0.1}]}, "ground_state": {"method": "r²SCAN", "program": "dft", "energy_above_hull_meV_per_atom": 27}, "notes_on_the_results": {"notes": ["By their coarse meshes of k-points, the list's energies can be several meV off.", "Another structure of this formula, one from Alexandria in space group P6/mmm, lies 7 meV per atom below the crystal.", "Spins are parallel out to 5.09 Å, and opposed in all of the Zr–Zr pairs at 5.14 Å and in all at 6.89 Å. The spins form alternating (100) layers, 4.5 Å apart.", "This is the lowest state found from 11 collinear starts. The list's distances and energies, per Zr, are from rougher runs with fewer k-points, on the structure relaxed from parallel spins. With the two compared states relaxed and with the full k-points, this state lies 5.1 meV per Zr below parallel spins. The list leaves out further states, from +28 up."]}}